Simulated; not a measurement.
{"material": "Au(111) on TiN(001) (rock salt structure)", "family": "metal films on conducting carbides and nitrides", "design": {"metal": "Au(111)", "substrate": "TiN(001)"}, "interface": "Au(111) on TiN(001) (rock salt structure)", "metal_structure": "fcc", "model": "A clean film on a clean face, at 0 K. It is strained to a common cell with at least six of its atoms to a layer, and never to a smaller one or a multiple of that, even where the two lattices match, so it usually meets the face at many different sites. The work of adhesion is the work to part them, or twice the metal's surface energy if that is less. The contact angle follows from it by the Young–Dupré equation.", "method": "r²SCAN+rVV10 with PAW at 450 eV, in the DFT code. The learned potential PET-MAD searched for the face's reconstruction and the film's placing, and DFT relaxed the lowest that it found, with the ceramic's lower half held and the film's outer layers rigid. There is no dipole correction. Each material's crystal and surface energy, and an insulator's band edges, were calculated once beforehand, and aren't among this design's timed runs.", "check_against_measurements": {"summary": "The work of adhesion was compared with published wetting, mostly read at second hand (Samsonov 1980, Xiao 1996, Nicholas 1998, Frage 2002, and others). Nearly all is of liquid drops, whose works were divided by 0.78, the median ratio of the liquids' measured tensions to the calculated surface energies. Only six pairs on these crystals were scored, too few for a verdict. Changes between Ag, Cu, Co and Ni on TiN were 0.89 J/m² off, against 1.68 for predicting none. The one change of substrate was 2.7 J/m² off, against a single doubtful angle for Co on ZrN, so the least change is supported only for a change of metal. On TiN and TiC, Ag, Cu, Co and Sn came out 0.5 to 1.2 J/m² too high. Pairs that reacted in the laboratory or were disputed were left out, though some are allowed here, such as Co on TiC. The angle was not scored, and the height is unchecked. Those six are all on the rock salt structure. Two that were found later, Cu on Mo₂C and Ag on Ti₂SnC, were missed by 0.1 and 0.2 J/m². The second was calculated to wet fully, so its value is just twice silver's surface energy. The other structures are unchecked, as are films of Sb, Bi and compounds.", "properties": {"work of adhesion": {"bar": "missed, with an error in a change of 1.30 J/m² where at most 0.45 was allowed, on 4 independent changes where 8 were needed", "least_change_taken_as_resolved": "1.5 J/m²"}}}, "work_of_adhesion_J_per_m2": 1.76, "work_to_part_J_per_m2": 1.76, "work_to_part_before_sides_relax_J_per_m2": 2.22, "work_to_part_by_PET_MAD_J_per_m2": 0.89, "contact_angle_degrees": 64, "metal_surface_energy_J_per_m2": 1.22, "ceramic_surface_energy_mean_of_both_faces_J_per_m2": 1.86, "first_layer_above_highest_ceramic_atom_angstrom": 2.63, "first_layer_to_nearest_ceramic_atom": {"Au–Ti": {"least_angstrom": 2.77, "mean_angstrom": 2.91}, "Au–N": {"least_angstrom": 2.69, "mean_angstrom": 2.99}}, "area_angstrom2": 89.3, "film_principal_strains": [0.0655, -0.041], "angle_as_laid_between_film_shortest_in_plane_bond_and_face_shortest_repeat_degrees": 14.0, "k_mesh": [3, 3, 1], "structure_relaxed_by_PET_MAD": {"cell_angstrom": [[-5.975, 5.975, 0.0], [-8.963, -5.975, 0.0], [0.0, 0.0, 27.353]], "elements": ["Ti", "Ti", "Ti", "Ti", "Ti", "Ti", "Ti", "Ti", "Ti", "Ti", "N", "N", "N", "N", "N", "N", "N", "N", "N", "N", "Ti", "Ti", "Ti", "Ti", "Ti", "Ti", "Ti", "Ti", "Ti", "Ti", "N", "N", "N", "N", "N", "N", "N", "N", "N", "N", "Ti", "Ti", "Ti", "Ti", "Ti", "Ti", "Ti", "Ti", "Ti", "Ti", "N", "N", "N", "N", "N", "N", "N", "N", "N", "N", "Ti", "Ti", "Ti", "Ti", "Ti", "Ti", "Ti", "Ti", "Ti", "Ti", "N", "N", "N", "N", "N", "N", "N", "N", "N", "N", "Au", "Au", "Au", "Au", "Au", "Au", "Au", "Au", "Au", "Au", "Au", "Au", "Au", "Au", "Au", "Au", "Au", "Au", "Au", "Au", "Au", "Au", "Au", "Au", "Au", "Au", "Au", "Au", "Au", "Au", "Au", "Au", "Au", "Au", "Au", "Au", "Au", "Au", "Au", "Au", "Au", "Au", "Au", "Au", "Au", "Au", "Au", "Au"], "positions_angstrom": [[-10.457, 1.493, 5.66], [-7.469, -1.494, 5.66], [-7.469, 1.493, 5.66], [-7.469, 4.481, 5.66], [-4.482, -1.494, 5.66], [-4.482, 1.493, 5.66], [-4.482, 4.481, 5.66], [-1.494, 1.493, 5.66], [-10.457, -1.494, 5.66], [-7.469, -4.482, 5.66], [-5.976, -2.988, 5.5], [-8.963, -0.0, 5.5], [-8.963, 2.987, 5.5], [-2.988, -0.0, 5.5], [-5.976, -0.0, 5.5], [-5.976, 2.987, 5.5], [-5.976, 5.975, 5.5], [-2.988, 2.987, 5.5], [-11.951, -0.0, 5.5], [-8.963, -2.988, 5.5], [-11.95, 0.0, 7.657], [-8.963, -2.988, 7.657], [-8.963, -0.0, 7.657], [-8.963, 2.988, 7.657], [-5.975, -2.988, 7.657], [-5.975, 0.0, 7.657], [-5.975, 2.988, 7.657], [-2.988, 0.0, 7.657], [-2.988, 2.988, 7.657], [0.0, 0.0, 7.657], [-10.457, 1.494, 7.657], [-7.469, -1.494, 7.657], [-7.469, 1.494, 7.657], [-7.469, 4.481, 7.657], [-4.482, -1.494, 7.657], [-4.482, 1.494, 7.657], [-4.482, 4.481, 7.657], [-1.494, 1.494, 7.657], [-10.457, -1.494, 7.657], [-7.469, -4.482, 7.657], [-10.456, 1.496, 9.763], [-7.469, -1.493, 9.763], [-7.474, 1.494, 9.76], [-7.474, 4.483, 9.757], [-4.483, -1.496, 9.76], [-4.481, 1.492, 9.754], [-4.483, 4.484, 9.753], [-1.49, 1.494, 9.756], [-10.451, -1.492, 9.758], [-7.469, -4.476, 9.759], [-5.973, -2.988, 9.824], [-8.961, 0.0, 9.825], [-8.962, 2.988, 9.824], [-2.986, 0.0, 9.818], [-5.974, -0.001, 9.816], [-5.975, 2.987, 9.813], [0.002, -0.001, 9.817], [-2.984, 2.988, 9.812], [-11.947, 0.001, 9.815], [-8.96, -2.988, 9.822], [-11.954, -0.008, 11.881], [-8.951, -2.98, 11.896], [-8.961, -0.002, 11.911], [-8.973, 2.979, 11.9], [-5.975, -2.988, 11.909], [-5.969, 0.006, 11.887], [-5.975, 2.993, 11.875], [-2.988, -0.003, 11.886], [-2.985, 2.982, 11.873], [-5.973, 5.978, 11.883], [-10.457, 1.492, 11.847], [-7.463, -1.492, 11.847], [-7.466, 1.498, 11.849], [-7.469, 4.484, 11.874], [-4.477, -1.49, 11.855], [-4.478, 1.497, 11.844], [-4.481, 4.48, 11.844], [-1.49, 1.493, 11.876], [-10.455, -1.496, 11.849], [-7.468, -4.484, 11.856], [-18.733, 0.503, 14.704], [-16.041, 1.546, 14.688], [-13.338, 2.525, 14.686], [-19.614, -2.573, 14.684], [-16.901, -1.608, 14.683], [-14.178, -0.529, 14.701], [-11.432, 0.425, 14.692], [-17.619, -4.544, 14.688], [-20.791, 2.479, 14.702], [-18.067, 3.498, 14.703], [-15.275, 4.524, 14.684], [-21.462, -0.43, 14.689], [-20.435, 0.814, 17.126], [-17.712, 1.82, 17.115], [-14.98, 2.81, 17.101], [-21.205, -2.182, 17.111], [-18.479, -1.21, 17.099], [-15.762, -0.2, 17.088], [-13.014, 0.799, 17.109], [-19.232, -4.195, 17.116], [-16.482, -3.199, 17.109], [-13.742, -2.173, 17.123], [-16.97, 4.8, 17.119], [-23.182, -0.183, 17.113], [-22.105, 1.132, 19.486], [-19.366, 2.128, 19.486], [-16.628, 3.124, 19.486], [-13.889, 4.12, 19.486], [-20.113, -0.86, 19.486], [-17.375, 0.136, 19.486], [-14.636, 1.132, 19.486], [-11.898, 2.128, 19.486], [-18.122, -2.851, 19.486], [-15.383, -1.855, 19.486], [-12.644, -0.86, 19.486], [-9.906, 0.136, 19.486], [-18.952, 0.468, 21.853], [-16.213, 1.464, 21.853], [-13.474, 2.46, 21.853], [-19.698, -2.519, 21.853], [-16.96, -1.524, 21.853], [-14.221, -0.528, 21.853], [-11.482, 0.468, 21.853], [-17.707, -4.511, 21.853], [-20.943, 2.46, 21.853], [-18.205, 3.456, 21.853], [-15.466, 4.452, 21.853], [-21.69, -0.528, 21.853]]}, "structure_relaxed_by_DFT": {"cell_angstrom": [[-5.975, 5.975, 0.0], [-8.963, -5.975, 0.0], [0.0, 0.0, 27.353]], "elements": ["Ti", "Ti", "Ti", "Ti", "Ti", "Ti", "Ti", "Ti", "Ti", "Ti", "N", "N", "N", "N", "N", "N", "N", "N", "N", "N", "Ti", "Ti", "Ti", "Ti", "Ti", "Ti", "Ti", "Ti", "Ti", "Ti", "N", "N", "N", "N", "N", "N", "N", "N", "N", "N", "Ti", "Ti", "Ti", "Ti", "Ti", "Ti", "Ti", "Ti", "Ti", "Ti", "N", "N", "N", "N", "N", "N", "N", "N", "N", "N", "Ti", "Ti", "Ti", "Ti", "Ti", "Ti", "Ti", "Ti", "Ti", "Ti", "N", "N", "N", "N", "N", "N", "N", "N", "N", "N", "Au", "Au", "Au", "Au", "Au", "Au", "Au", "Au", "Au", "Au", "Au", "Au", "Au", "Au", "Au", "Au", "Au", "Au", "Au", "Au", "Au", "Au", "Au", "Au", "Au", "Au", "Au", "Au", "Au", "Au", "Au", "Au", "Au", "Au", "Au", "Au", "Au", "Au", "Au", "Au", "Au", "Au", "Au", "Au", "Au", "Au", "Au", "Au"], "positions_angstrom": [[-10.457, 1.493, 5.66], [-7.469, -1.494, 5.66], [-7.469, 1.493, 5.66], [-7.469, 4.481, 5.66], [-4.482, -1.494, 5.66], [-4.482, 1.493, 5.66], [-4.482, 4.481, 5.66], [-1.494, 1.493, 5.66], [-10.457, -1.494, 5.66], [-7.469, -4.482, 5.66], [-5.976, -2.988, 5.5], [-8.963, -0.0, 5.5], [-8.963, 2.987, 5.5], [-2.988, -0.0, 5.5], [-5.976, -0.0, 5.5], [-5.976, 2.987, 5.5], [-5.976, 5.975, 5.5], [-2.988, 2.987, 5.5], [-11.951, -0.0, 5.5], [-8.963, -2.988, 5.5], [-11.95, 0.0, 7.657], [-8.963, -2.988, 7.657], [-8.963, 0.0, 7.657], [-8.963, 2.988, 7.657], [-5.975, -2.988, 7.657], [-5.975, 0.0, 7.657], [-5.975, 2.988, 7.657], [-2.988, 0.0, 7.657], [-2.988, 2.988, 7.657], [0.0, 0.0, 7.657], [-10.457, 1.494, 7.657], [-7.469, -1.494, 7.657], [-7.469, 1.494, 7.657], [-7.469, 4.481, 7.657], [-4.482, -1.494, 7.657], [-4.482, 1.494, 7.657], [-4.482, 4.481, 7.657], [-1.494, 1.494, 7.657], [-10.457, -1.494, 7.657], [-7.469, -4.482, 7.657], [-10.458, 1.491, 9.764], [-7.468, -1.491, 9.765], [-7.477, 1.495, 9.761], [-7.475, 4.478, 9.749], [-4.482, -1.501, 9.76], [-4.482, 1.492, 9.749], [-4.483, 4.482, 9.748], [-1.488, 1.496, 9.748], [-10.45, -1.495, 9.759], [-7.469, -4.475, 9.759], [-5.976, -2.988, 9.818], [-8.963, -0.0, 9.823], [-8.965, 2.986, 9.825], [-2.988, -0.001, 9.81], [-5.975, 0.001, 9.809], [-5.977, 2.988, 9.805], [-0.001, -0.0, 9.81], [-2.987, 2.987, 9.804], [-11.951, -0.001, 9.808], [-8.962, -2.986, 9.822], [-11.965, -0.018, 11.885], [-8.949, -2.973, 11.913], [-8.964, -0.002, 11.919], [-8.98, 2.97, 11.922], [-5.976, -2.987, 11.907], [-5.962, 0.018, 11.888], [-5.973, 2.998, 11.877], [-2.99, -0.013, 11.883], [-2.989, 2.976, 11.875], [-5.974, 5.988, 11.882], [-10.465, 1.488, 11.819], [-7.462, -1.489, 11.821], [-7.461, 1.499, 11.827], [-7.466, 4.486, 11.856], [-4.479, -1.484, 11.828], [-4.48, 1.499, 11.823], [-4.483, 4.477, 11.823], [-1.496, 1.489, 11.855], [-10.465, -1.501, 11.825], [-7.473, -4.491, 11.827], [-18.655, 0.507, 14.579], [-15.969, 1.594, 14.511], [-13.281, 2.543, 14.529], [-19.569, -2.585, 14.524], [-16.877, -1.648, 14.501], [-14.183, -0.552, 14.564], [-11.452, 0.388, 14.579], [-17.595, -4.585, 14.524], [-20.752, 2.463, 14.602], [-18.057, 3.472, 14.602], [-15.254, 4.536, 14.532], [-21.393, -0.428, 14.589], [-20.413, 0.817, 16.954], [-17.691, 1.833, 16.936], [-14.964, 2.828, 16.909], [-21.187, -2.184, 16.922], [-18.464, -1.211, 16.907], [-15.768, -0.194, 16.891], [-13.02, 0.805, 16.931], [-19.223, -4.197, 16.922], [-16.482, -3.204, 16.916], [-13.742, -2.163, 16.952], [-16.959, 4.808, 16.944], [-23.168, -0.18, 16.923], [-22.128, 1.134, 19.237], [-19.39, 2.13, 19.237], [-16.651, 3.126, 19.237], [-13.912, 4.122, 19.237], [-20.136, -0.858, 19.237], [-17.398, 0.138, 19.237], [-14.659, 1.134, 19.237], [-11.921, 2.13, 19.237], [-18.145, -2.849, 19.237], [-15.406, -1.853, 19.237], [-12.668, -0.858, 19.237], [-9.929, 0.138, 19.237], [-18.975, 0.47, 21.604], [-16.236, 1.466, 21.604], [-13.497, 2.462, 21.604], [-19.722, -2.517, 21.604], [-16.983, -1.521, 21.604], [-14.244, -0.526, 21.604], [-11.506, 0.47, 21.604], [-17.73, -4.509, 21.604], [-20.966, 2.462, 21.604], [-18.228, 3.458, 21.604], [-15.489, 4.454, 21.604], [-21.713, -0.526, 21.604]]}, "run_times": ["search of a film's placings with PET-MAD (128 atoms): 40 s on 16 vCPUs (Intel Xeon).", "r²SCAN+rVV10 relaxation of a slab, 5 runs (48 to 128 atoms): 47 to 307 s each on 16 vCPUs (AMD EPYC, Intel Xeon)."]}